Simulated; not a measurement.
{"formula": "TaVGaC", "space_group": "P-3m1", "property": "electric field gradients and quadrupole couplings", "method": {"name": "r²SCAN", "program": "dft", "known_error": "In our tests on 74 crystals, 83 quadrupole couplings of various elements lay typically 10% from the measured ones, and within 25% four times in five, though small ones can be far off."}, "notes": ["The gradients are for atoms at rest. Vzz is the tensor's principal value of largest size. A coupling is the size of eQVzz/h, for the isotope's tabulated quadrupole moment Q (Stone, IAEA, INDC(NDS)-0833, 2021). A site's number counts its element's sites in the structure's order.", "Spin–orbit coupling is left out, which can move the gradients at and beside Ta. In our tests it moved some heavy elements' by next to nothing, and Bi's in Bi₂Se₃ by over half."], "caution": "Some of these results are doubtful; see the notes after them.", "values": {"sites": {"Ta": {"Vzz_1e21_V_per_m2": 12.4, "asymmetry": 0.0, "isotope": "181Ta", "quadrupole_coupling_size_MHz": 951, "highest_NQR_line_MHz": 204}, "V": {"Vzz_1e21_V_per_m2": 0.43, "asymmetry": 0.0, "isotope": "51V", "quadrupole_coupling_size_MHz": 0.541, "highest_NQR_line_MHz": 0.116}, "Ga": {"Vzz_1e21_V_per_m2": -12.8, "asymmetry": 0.0, "Vzz_axis": "along c", "isotope": "69Ga", "quadrupole_coupling_size_MHz": 53.1, "highest_NQR_line_MHz": 26.5}, "C1": {"Vzz_1e21_V_per_m2": 0.36, "asymmetry": 0.0}, "C2": {"Vzz_1e21_V_per_m2": 0.06, "asymmetry": 0.0}}}, "structure": {"cell": {"a": 3.032, "c": 13.127}, "sites": [["Ta", "2d", "1/3", "2/3", 0.0962], ["V", "2d", "1/3", "2/3", 0.4201], ["Ga", "2d", "1/3", "2/3", 0.7355], ["C", "1a", 0, 0, 0], ["C", "1b", 0, 0, 0.5]], "relaxed_in": "r²SCAN", "starting_structure": "a calculated one from the Open Quantum Materials Database"}, "ground_state": {"method": "r²SCAN", "program": "dft", "energy_above_hull_meV_per_atom": 27, "magnetic_order": "none"}, "notes_on_the_results": {"notes": ["By Löwdin's projections, Ga's p orbital along the axis of Vzz holds 1.01 electrons, and the two across it 0.67 each on average. These counts move charge from anions to cations, so they compare only between sites with like neighbours, and to about 0.03 electron. In our tests such counts followed large changes of a gradient, but not always those of about 10%.", "At Ta, V, C1 and C2, a coarser mesh of k-points may change the gradient by up to a quarter, or by 0.04 × 10²¹ V/m² where it is small."]}, "run_times": {"this_property": ["r²SCAN single point with electric field gradients (8 atoms, 4,500 k-points): 15 s on 16 vCPUs (AMD EPYC).", "r²SCAN single point with electric field gradients (8 atoms, 1,764 k-points): 52 s on 4 vCPUs (Intel Xeon).", "r²SCAN single point (8 atoms, 972 k-points): 27 s on 4 vCPUs (Intel Xeon).", "Together these used 9.3 vCPU-minutes."]}}